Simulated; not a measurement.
{"formula": "Fe9Ga7O24", "space_group": "P1", "property": "relaxed structure and formation energy", "method": {"name": "r²SCAN+U (U = 2.5 eV on Fe)", "program": "dft", "known_error": "On oxides and halides with a U in our tests, it missed measured formation enthalpies by 0.03 eV per atom and volumes by 1% on average. Its competing phases and elements may have used any of our builds. Put on one zero, their energies agreed within 0.13 meV per atom in nine of ten, but about one magnetic run in fifty ended in another state."}, "notes": ["A learned potential took the relaxation's first steps, and DFT finished it. No distortion of lower symmetry was looked for, except any that an order of spins or orbitals brings, so the crystal may be unstable against one.", "The hull is built from a list of measured and predicted phases of these elements, in the same method. Most of those were relaxed by a learned potential and then loosely by DFT, which in a few left the potential's cell as it was.", "The energies of the metals with a U, and of O₂, F₂ and Cl₂, each have a shift that is fitted to measured formation enthalpies.", "A label such as Fe1 counts that element's sites, in the structure's order.", "The formation energy is relative to Fe's fitted energy, α-Ga and O₂'s fitted energy.", "Its gap is called direct or indirect in the zone of the magnetic cell, which is twice as large as the crystal's primitive cell and folds its bands.", "In our tests on oxides, the gap in r²SCAN with a U missed measured ones by 0.5 eV on average, and was about as often too wide as too narrow.", "r²SCAN+U can choose the wrong magnetic order, or give one to a crystal that really has none."], "values": {"formation_energy_eV_per_atom": -1.892, "energy_above_hull_meV_per_atom": 18, "band_gap_eV": 2.36, "gap_is_direct": true, "least_direct_gap_eV": 2.36, "density_g_per_cm3": 5.43, "volume_Å3_per_atom": 10.5, "magnetic_order": "antiferromagnetic", "kind_of_order_is_decided_in_this_method": true, "net_moment_μB_per_formula_unit": 0.0, "dimensions_of_bonding": 3, "is_polar": true, "nearest_neighbours_Å": {"Ga–O": 1.82, "Fe–O": 1.88}, "neighbours": {"Fe1, Fe5, Fe6 and Fe8": "6 O (5 at 1.89 to 2.12 and 1 at 2.36 to 2.39 Å) [FeO₆ octahedron, uneven bonds, angles 74 to 104°]", "Fe2, Fe7 and Fe9": "6 O at 1.88 to 2.28 Å [FeO₆ octahedron, uneven bonds, angles 75 to 103°]", "Fe3 and Fe4": "6 O at 1.88 to 2.35 Å [FeO₆ octahedron, uneven bonds, angles 74 to 104°]", "Ga1, Ga2, Ga6 and Ga7": "4 O at 1.82 to 1.86 Å [GaO₄ tetrahedron, angles 104 to 117°]", "Ga3 and Ga5": "6 O at 1.89 to 2.04 Å [GaO₆ octahedron, angles 82 to 99°]", "Ga4": "6 O (5 at 1.88 to 2.06 and 1 at 2.45 Å)", "O1, O2, O13 and O24": "3 Fe at 1.88 to 1.97 Å", "O3, O6, O11, O14, O17, O20 and O22": "2 Ga at 1.84 to 2.04 Å and 2 Fe at 2.05 to 2.13 Å", "O4": "1 Ga at 2.02 Å and 4 Fe at 2.02 to 2.37 Å", "O5, O7, O10, O18 and O19": "2 Ga at 1.82 to 1.89 Å and 1 Fe at 1.93 to 1.99 Å", "O8": "1 Ga at 1.84 Å and 3 Fe (1 at 2.05, 1 at 2.07 and 1 at 2.09 Å)", "O9": "2 Ga at 1.99 and 2.06 Å and 3 Fe (1 at 2.07, 1 at 2.31 and 1 at 2.39 Å)", "O12, O15 and O23": "2 Fe at 1.89 to 1.95 Å and 1 Ga at 1.90 to 1.93 Å", "O16": "1 Ga at 1.98 Å and 4 Fe (2 at 2.03 to 2.09 and 2 at 2.36 to 2.38 Å)", "O21": "3 Fe (1 at 2.01, 1 at 2.09 and 1 at 2.28 Å) and 2 Ga at 2.01 and 2.45 Å"}, "shortest_distances_of_other_pairs_Å": {"Fe–Ga": 2.99, "Fe–Fe": 2.99, "Ga–Ga": 3.05}, "lowest_mixture_of_other_formulas": [{"formula": "Fe2O3", "space_group": "R-3c", "share_of_atoms": 0.562, "formation_energy_eV_per_atom": -1.703, "structure_is_from": "the Materials Project"}, {"formula": "Ga2O3", "space_group": "C2/m", "share_of_atoms": 0.438, "formation_energy_eV_per_atom": -2.176, "structure_is_from": "the Materials Project"}], "energy_above_that_mixture_meV_per_atom": 18}, "structure": {"cell": {"a": 5.088, "b": 8.759, "c": 9.428, "alpha": 90.1, "beta": 89.91, "gamma": 89.89}, "sites": [["Fe", "1a", 0, 0, 0], ["Fe", "1a", 0.0003, 0.3118, 0.7744], ["Fe", "1a", 0.0127, 0.6869, 0.7866], ["Fe", "1a", 0.3675, 0.6206, 0.2853], ["Fe", "1a", 0.3817, 0.3052, 0.4987], ["Fe", "1a", 0.5132, 0.1169, 0.7877], ["Fe", "1a", 0.867, 0.1857, 0.2849], ["Fe", "1a", 0.882, 0.5001, 0.5005], ["Fe", "1a", 0.8811, 0.8132, 0.2746], ["Ga", "1a", 0.017, 1, 0.5806], ["Ga", "1a", 0.3675, 0.3058, 0.0823], ["Ga", "1a", 0.381, 0.9931, 0.2734], ["Ga", "1a", 0.4992, 0.8003, 0.9983], ["Ga", "1a", 0.5019, 0.4925, 0.7747], ["Ga", "1a", 0.5151, 0.8055, 0.5822], ["Ga", "1a", 0.866, 0.5007, 0.0801], ["O", "1a", 0.0332, 0.6497, 0.3815], ["O", "1a", 0.0353, 0.3209, 0.4106], ["O", "1a", 0.0432, 0.9925, 0.3842], ["O", "1a", 0.1725, 0.4771, 0.6569], ["O", "1a", 0.1752, 0.8222, 0.6424], ["O", "1a", 0.1822, 0.1411, 0.1506], ["O", "1a", 0.2039, 0.4833, 0.1426], ["O", "1a", 0.2084, 0.1624, 0.6493], ["O", "1a", 0.2234, 0.8287, 0.156], ["O", "1a", 0.3432, 0.6507, 0.8822], ["O", "1a", 0.3489, 0.3132, 0.8854], ["O", "1a", 0.3455, 0.9781, 0.9118], ["O", "1a", 0.5366, 0.4844, 0.4086], ["O", "1a", 0.5348, 0.8151, 0.3854], ["O", "1a", 0.5373, 0.1531, 0.3807], ["O", "1a", 0.6676, 0.3311, 0.6566], ["O", "1a", 0.673, 0.6657, 0.1448], ["O", "1a", 0.6779, 0.983, 0.6425], ["O", "1a", 0.7069, 0.3239, 0.1421], ["O", "1a", 0.7016, 0.6414, 0.6512], ["O", "1a", 0.7154, 0.9809, 0.1592], ["O", "1a", 0.8412, 0.4935, 0.8839], ["O", "1a", 0.8408, 0.8226, 0.9127], ["O", "1a", 0.8463, 0.1495, 0.8824]], "relaxed_in": "r²SCAN+U (U = 2.5 eV on Fe)", "before_relaxation": {"source": "a calculated one from the Materials Project", "space_group": "P1", "cell": {"a": 5.179, "b": 8.863, "c": 9.548, "alpha": 89.99, "beta": 89.83, "gamma": 89.9}, "sites": [["Fe", "1a", 0, 0, 0], ["Fe", "1a", 0.0015, 0.3141, 0.7738], ["Fe", "1a", 0.0112, 0.6853, 0.7843], ["Fe", "1a", 0.3571, 0.6225, 0.2837], ["Fe", "1a", 0.3746, 0.3044, 0.4975], ["Fe", "1a", 0.5141, 0.1187, 0.7858], ["Fe", "1a", 0.8609, 0.1824, 0.2824], ["Fe", "1a", 0.8711, 0.4984, 0.5015], ["Fe", "1a", 0.8732, 0.8142, 0.2736], ["Ga", "1a", 0.0132, 0.9994, 0.5805], ["Ga", "1a", 0.3621, 0.3065, 0.0822], ["Ga", "1a", 0.3752, 0.9926, 0.2735], ["Ga", "1a", 0.4993, 0.801, 0.9942], ["Ga", "1a", 0.4999, 0.4941, 0.7754], ["Ga", "1a", 0.5111, 0.8067, 0.5812], ["Ga", "1a", 0.8589, 0.5002, 0.0815], ["O", "1a", 0.0267, 0.6509, 0.3803], ["O", "1a", 0.0312, 0.3214, 0.4106], ["O", "1a", 0.0355, 0.9933, 0.3839], ["O", "1a", 0.1672, 0.4803, 0.6575], ["O", "1a", 0.1733, 0.8224, 0.6421], ["O", "1a", 0.1744, 0.1421, 0.149], ["O", "1a", 0.1964, 0.4836, 0.1415], ["O", "1a", 0.2063, 0.1615, 0.649], ["O", "1a", 0.2177, 0.8294, 0.1565], ["O", "1a", 0.3382, 0.6509, 0.8813], ["O", "1a", 0.346, 0.3125, 0.8846], ["O", "1a", 0.3461, 0.9787, 0.9117], ["O", "1a", 0.5294, 0.4834, 0.4094], ["O", "1a", 0.5294, 0.8139, 0.3842], ["O", "1a", 0.5312, 0.1505, 0.3792], ["O", "1a", 0.6633, 0.334, 0.6563], ["O", "1a", 0.6652, 0.6659, 0.145], ["O", "1a", 0.6752, 0.9837, 0.6413], ["O", "1a", 0.6996, 0.3232, 0.1417], ["O", "1a", 0.6995, 0.6434, 0.6507], ["O", "1a", 0.7133, 0.9822, 0.1584], ["O", "1a", 0.8377, 0.4949, 0.8846], ["O", "1a", 0.8381, 0.8235, 0.9114], ["O", "1a", 0.8437, 0.1508, 0.88]]}}, "notes_on_the_results": {"notes": ["Through its 6 O, each Fe shares edges with 2 to 5 Fe and 1 to 3 Ga, and corners with 1 to 5 Fe (Fe–O–Fe 122 to 168°) and 2 to 6 Ga. Through its 4 to 6 O, each Ga shares edges with 0 to 7 Fe and 0 to 1 Ga, and corners with 1 to 7 Fe and 2 to 4 Ga (Ga–O–Ga 112 to 130°).", "No other structure of this formula was found to lie lower.", "Occupations of the d shells' natural orbitals, out of 1 for each spin, with U = 2.5 eV on Fe: Fe1, majority 1.00, 0.99 × 4 and minority 0.26, 0.24, 0.12 × 2, 0.09; Fe2, majority 1.00 × 3, 0.99 × 2 and minority 0.29, 0.25, 0.11, 0.08, 0.06; Fe3, majority 1.00 × 3, 0.99 × 2 and minority 0.25, 0.23, 0.12, 0.10, 0.08; Fe4, majority 1.00 × 3, 0.99 × 2 and minority 0.26, 0.23, 0.12, 0.11, 0.08. Other sites are left out."]}, "run_times": {"relaxation_and_ground_state": ["The learned potential PET-OMat, first guess at the structure, which DFT may not use (40 atoms): 8 s on 4 vCPUs (AMD EPYC).", "r²SCAN+U single point (40 atoms, 24 k-points, spin-polarised): 97 s on 4 vCPUs (Intel Xeon 6975P-C).", "r²SCAN+U single point, 2 runs (40 atoms, spin-polarised): 5 s (24 k-points) and 6 s (90 k-points) on one H100 GPU.", "r²SCAN+U single point (40 atoms, 112 k-points, spin-polarised): 1.8 min on 16 vCPUs (Intel Xeon).", "r²SCAN+U relaxation, 2 runs (40 atoms, 24 k-points, spin-polarised): 51 s (5 steps) and 74 s (6 steps) on 16 vCPUs (Intel Xeon).", "r²SCAN+U single point, 58 runs: from 13 s (40 atoms, 24 k-points, light settings) to 3.4 min (80 atoms, 56 k-points, spin-polarised) on 16 vCPUs, summing to 28 min.", "r²SCAN+U relaxation, 2 runs (80 atoms, 12 k-points, spin-polarised, 5 steps): 84 to 85 s each on 16 vCPUs (AMD EPYC).", "r²SCAN+U single point with band energies, 2 runs (80 atoms, 56 k-points, spin-polarised): 3.9 min (bands at 14 k-points) and 5.0 min (bands at 38 k-points) on 16 vCPUs.", "Together these used 12 vCPU-hours and 11 s of an H100."]}}